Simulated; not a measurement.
{"formula": "NaPb2ScCl8", "space_group": "P2/m", "property": "band gap", "method": {"name": "HSE06, without phonons or spin–orbit coupling, but for the values that name the coupling", "program": "dft", "known_error": "In our tests on ten halides of Tl or Pb, HSE06 without spin–orbit coupling missed the measured gap by 0.3 eV on average, either way."}, "notes": ["The change that spin–orbit coupling makes to the gap is from HSE06 made self-consistent with it.", "In our tests on five halides of Tl or Pb, HSE06's gap with the coupling was 0.4 to 1.0 eV narrower than the measured one.", "Coordinates of k are in the reciprocal axes of the conventional cell."], "values": {"band_gap_eV": 4.2, "gap_type": "indirect", "valence_top_at": "zone-boundary point k = (0.5, 0, 0)", "conduction_bottom_at": "zone-boundary point k = (0.5, 0.5, −0.5)", "least_direct_gap_eV": 4.26, "least_direct_gap_at": "zone-boundary point k = (0.5, 0, 0)", "band_gap_with_spin_orbit_eV": 3.82, "gap_type_with_spin_orbit": "direct, or nearly so", "least_direct_gap_with_spin_orbit_eV": 3.82}, "structure": {"cell": {"a": 6.236, "b": 8.215, "c": 6.558, "beta": 90.47}, "sites": [["Na", "1a", 0, 0, 0], ["Pb", "2l", 0.5, 0.2515, 0.5], ["Sc", "1b", 0, 0.5, 0], ["Cl", "2m", 0.2534, 0, 0.6581], ["Cl", "2n", 0.2116, 0.5, 0.6794], ["Cl", "4o", 0.2322, 0.2769, 0.1377]], "relaxed_in": "r²SCAN+rVV10", "starting_structure": "a calculated one from the Alexandria database"}, "ground_state": {"method": "r²SCAN+rVV10", "program": "dft", "energy_above_hull_meV_per_atom": 53, "band_gap_eV": 3.33, "band_gap_with_spin_orbit_eV": 3.13, "magnetic_order": "none"}, "run_times": {"this_property": ["HSE06 single point with band energies, 2 runs (12 atoms): 12 s (12 k-points, bands at 2 k-points) and 20 s (16 k-points, bands at 6 k-points) on 16 vCPUs (Intel Xeon).", "HSE06+SOC single point with band energies (12 atoms, 12 k-points, bands at 2 k-points): 63 s on 16 vCPUs (Intel Xeon).", "Together these used 25 vCPU-minutes."]}}